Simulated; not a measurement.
{"formula": "PaHfMoO6", "space_group": "P-31c", "property": "magnetocrystalline anisotropy and orbital moments", "method": {"name": "r²SCAN with spin–orbit coupling, in the projected form, self-consistently, without the spins' canting", "program": "our DFT code", "known_error": "On insulators with first-row d³ or high-spin d⁵ ions in our tests, it missed the measured anisotropy by up to 0.35 meV per magnetic atom. On eight of those in our DFT code, second variation missed by up to 0.13 meV, which was half of that crystal's measured value, and gave the wrong sign for one with a tiny anisotropy. r²SCAN has no unique form for spins that can tilt. On 60 random magnets with small cells, in our DFT code but with older PAW data and coarser k-meshes, the spin–orbit part in its multicollinear form, which we trust less, differed from the projected form's by a median of 21%, and had the other sign for 6."}, "notes": ["These values belong to the calculated collinear order, which may well not be the real one, and another order would have others.", "In the calculated order, spins are opposed in all of the Mo–Mo pairs at 4.36 Å and in none at 5.59 Å. The real crystal's pattern can be another.", "With 4d and 5d ions we have set three insulators against measurements, whose sizes are uncertain by a factor of two or three. For SrRu₂O₆ and NaOsO₃ r²SCAN gave the measured easy axis, but a smaller size, by up to about five times, or fifteen with canting left out. For (NH₄)₂ReF₆, with rubidium standing in for its ammonium, it gave about twice the size that a powder's susceptibility suggests, and the other sign.", "The anisotropy is for 0 K, and includes the dipolar energy.", "The remaining notes are on the crystal's structure and ground state.", "Few compounds of Pa have been made, so a missing competing phase is likelier than usual.", "In r²SCAN+U, our DFT code puts Mo₂O₃, of which our lists have no measured sample, 0.2 eV per Mo below a mixture of Mo and MoO₂, with the metal at its fitted energy. VASP, whose U acts on other orbitals, puts it 0.1 eV above. So the energy of a reaction in which trivalent Mo changes its valence is unsure by a few tenths of an eV per Mo, which can bear on the energy above the hull.", "The gap in r²SCAN+U may be too narrow, but a U on Mo or W can also open a gap in a crystal that is really a metal.", "r²SCAN+U can choose the wrong magnetic order, or give one to a crystal that really has none."], "caution": "Some of these results are doubtful; see the notes after them.", "values": {"anisotropy_constant_MJ_per_m3": 0.76, "anisotropy_energy_meV_per_magnetic_atom": 0.56, "easy_axis": "c", "direction_is_clear_of_the_known_error": true}, "structure": {"cell": {"a": 5.593, "c": 8.717}, "sites": [["Pa", "2c", "1/3", "2/3", 0.25], ["Hf", "2d", "2/3", "1/3", 0.25], ["Mo", "2b", 0, 0, 0], ["O", "12i", 0.0134, 0.3424, 0.6291]], "relaxed_in": "r²SCAN+U (U = 2.7 eV on Mo)", "starting_structure": "a calculated one from the Alexandria database"}, "ground_state": {"method": "r²SCAN+U", "program": "our DFT code", "energy_above_hull_meV_per_atom": 165, "magnetic_order": "antiferromagnetic"}, "notes_on_the_results": {"notes": ["The anisotropy is from self-consistent runs with spin–orbit coupling, which is too strong in a 5f shell for second variation. In r²SCAN, without the coupling, the spin moments within atomic spheres are Mo ±1.80 μB. This calculation leaves out the U, so its moments and gap differ from the ground state's. Without spin–orbit coupling, and on a rough k-mesh, the gap is about 1.8 eV. With the coupling, the narrowest in the self-consistent runs is 1.64 eV.", "The easy axis is c. Spins at right angles to it, along [1 −1 0], cost 0.56 meV per magnetic atom more, so K = 0.76 MJ/m³.", "None of our tests against measurement had a 5f shell with so small a moment, or none.", "The dipolar part is summed over the spin density of the run without spin–orbit coupling. It leaves out each atom's field on itself, taking an atom to be all the points that lie nearest to it. With touching spheres as the atoms, it would be −0.02 meV per magnetic atom, in place of −0.03.", "In its projected form, r²SCAN sees the spin density only along the direction that is being tested, so a tilt of the spins away from that direction has no exchange field. Symmetry lets the spins cant when they lie along some of these directions. The projected form leaves out the energy of that canting, which can exceed the whole anisotropy, and reverse its sign.", "The finest k-mesh has 144 points, with a smearing of 0.05 eV. The directions are compared by their free energies at that smearing. The PAW data and the cutoff, of 594 eV, are the defaults of our DFT code."]}, "run_times": {"this_property": ["Our DFT code, r²SCAN single point (18 atoms, 48 k-points, spin-polarised): 10 s on 16 vCPUs (Intel Xeon).", "NumPy and SciPy, dipolar sum over the spin density: 9 s on 16 vCPUs (Intel Xeon).", "Our DFT code, r²SCAN+SOC single point, 4 runs (18 atoms, non-collinear): from 35 s (48 k-points) to 2.3 min (144 k-points) on 16 vCPUs (Intel Xeon), summing to 5.0 min.", "Together these used 85 vCPU-minutes."]}}